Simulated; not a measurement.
{"formula": "MgScInBr6", "space_group": "P312", "property": "spin–orbit splittings at the band edges", "method": {"name": "r²SCAN with spin–orbit coupling", "program": "dft", "known_error": "In our tests on 11 semiconductors with no atom heavier than tellurium, r²SCAN's split-off energies were typically 5% under the measured ones (in Carrier and Wei, arXiv:cond-mat/0403409), while its gaps are usually too narrow, and its spin splittings have had only one test against measurement (Sakano et al., arXiv:1205.3005)."}, "notes": ["The bands, and so the gap, were made self-consistent with spin–orbit coupling, with no atom moved.", "The remaining notes are on the crystal's structure and ground state.", "The gap of a halide in r²SCAN+rVV10 is typically 25 to 35% too narrow, by our tests."], "structure": {"cell": {"a": 6.882, "c": 6.968}, "sites": [["Mg", "1a", 0, 0, 0], ["Sc", "1c", "1/3", "2/3", 0], ["In", "1f", "2/3", "1/3", 0.5], ["Br", "6l", 0.04, 0.335, 0.2206]], "relaxed_in": "r²SCAN+rVV10", "starting_structure": "a calculated one from the Alexandria database"}, "values": {"r²SCAN_gap_without_the_coupling_eV": 2.25, "r²SCAN_gap_with_the_coupling_eV": 2.24, "valence_top_at": "A", "conduction_bottom_at": "L", "valence_spin_splitting_meV": 0, "valence_spin_splitting_coefficient_α_eV_Å": 0.08, "conduction_spin_splitting_meV": 0, "conduction_spin_splitting_coefficient_α_eV_Å": 0.05}, "ground_state": {"method": "r²SCAN+rVV10", "program": "dft", "energy_above_hull_meV_per_atom": 32, "magnetic_order": "none"}, "notes_on_the_results": {"notes": ["Without the coupling, the conduction edge at L has three levels within 265 meV. With it, the second pair of levels there lies 236 meV higher than the first, and the third 274 meV higher. The closest fit to one threefold level has a split-off energy of 46 meV. That doesn't count as a value, since unrelated levels can fit so small an energy by chance.", "Without the coupling, the valence edge isn't a threefold level that lies clear of the other bands, so it gets no split-off energy.", "Spins at the valence edge: the band's two branches lie within 1 meV of each other. Near A they part by 2αk, with a linear coefficient α of 0.08 eV Å across [0 0 1] and next to nothing along it. The spins point towards the point or away from it, in a radial pattern. Their component along any one axis makes up at most 49% of their squared length, with each direction of k weighted by its splitting squared. Rashba's pattern makes up 0% of the spins' squared length, with the same weights.", "Spins at the conduction edge: the band's two branches lie within 1 meV of each other. Near L they part by 2αk, with a linear coefficient α of 0.05 eV Å along [2 1 0], under 0.05 roughly along [0 1 3], and next to nothing at right angles to both. The spins point towards the point or away from it, in a radial pattern. Their component along any one axis makes up at most 81% of their squared length, with each direction of k weighted by its splitting squared. The points that are equivalent to it, or nearly, have other axes, and over them all the share is 46%. Rashba's pattern makes up 10% of the spins' squared length, with the same weights."]}, "run_times": {"this_property": ["r²SCAN single point, 2 runs (9 atoms): 10 s (4×4×4 k-mesh) and 21 s (150 k-points) on 4 vCPUs (Intel Xeon).", "r²SCAN single point with band energies, 2 runs (9 atoms, 4×4×4 k-mesh): 12 s (bands at 9 k-points) and 24 s (bands at 35 k-points) on 4 vCPUs (Intel Xeon).", "r²SCAN+SOC single point with band energies (9 atoms, 4×4×4 k-mesh, with a search for the band edges over many further k-points): 15 s on 16 vCPUs (AMD EPYC).", "Together these used 8.5 vCPU-minutes."]}}